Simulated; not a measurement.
{"formula": "BaNd2CuO5", "space_group": "P4/mbm", "property": "refractive index and optical absorption", "method": {"name": "r²SCAN by independent particles, moved to HSE06's gap, without excitons, local fields, phonons or spin–orbit coupling", "program": "our DFT code", "known_error": "We have no test on magnets or with 4f electrons held in the core, and in our tests on 54 other crystals with direct gaps over 1.2 eV, it missed the refractive index measured below the gap by 3% on average."}, "notes": ["In a magnet one shift for all transitions is crude, and those within an ion's own shell, which colour many such crystals, are missing. The 4f electrons of Nd are held in the core, so every transition from or to them is missing, and the real crystal can absorb light below these onsets.", "The onsets share the error of HSE06's gap. In our tests on nine magnetic oxides of copper, HSE06's gap was always wider than the measured one, by 1.4 eV on average.", "Coordinates of k are in the reciprocal axes of the conventional cell.", "The remaining notes are on the crystal's structure and ground state.", "Nd is calculated as trivalent, with its 4f electrons held in the core, so their moment and levels are left out. Its PAW file is pslibrary's, regenerated with an added f projector that was set by agreement with VASP.", "r²SCAN can choose the wrong magnetic order, or give one to a crystal that really has none."], "caution": "The crystal's structure or ground state is in some doubt; see the notes after the results.", "values": {"refractive_index_at_long_wavelengths": 2.09, "electronic_permittivity": 4.35, "refractive_index_at_589_nm": 2.14, "refractive_index_at_589_nm_by_polarisation": {"across c": 2.13, "along c": 2.16}, "birefringence_at_long_wavelengths": 0.019, "birefringence_at_589_nm": 0.032, "abbe_number": 28, "onset_of_direct_absorption_at_1_per_μm_eV": 3.89, "onset_above_band_gap_eV": 0.3, "onset_of_direct_absorption_at_10_per_μm_eV": 4.36, "direct_absorption_at_589_nm_per_μm": 0, "efficiency_of_an_ideal_solar_cell_0.5_μm_thick_by_direct_absorption_percent": 0.1}, "structure": {"cell": {"a": 6.72, "c": 5.824}, "sites": [["Ba", "2a", 0, 0, 0], ["Nd", "4h", 0.1723, 0.6723, 0.5], ["Cu", "2d", 0, 0.5, 0], ["O", "2b", 0, 0, 0.5], ["O", "8k", 0.3612, 0.8612, 0.2413]], "relaxed_in": "r²SCAN", "starting_structure": "a measured one from the Crystallography Open Database"}, "ground_state": {"method": "r²SCAN", "program": "our DFT code", "energy_above_hull_meV_per_atom": 0, "magnetic_order_without_4f_moments": "ferromagnetic", "kind_of_order_is_decided_in_this_method": false}, "notes_on_the_results": {"notes": ["Every transition is moved up by 1.38 eV, which makes the least direct gap 3.86 eV, as in HSE06. The band gap in HSE06 is 3.59 eV, and without a phonon or the flip of a spin nothing is absorbed between the two.", "The transition across r²SCAN's least direct gap, at a point near k = (0.22, 0.22, 0.31), is forbidden or nearly so: its Kane energy 2|p|²/m is under 0.01 eV. The first transition at that point whose mean Kane energy is 1 eV or more lies 2.64 eV higher.", "The polarisations' onsets lie close together: their spread, from where one reaches 1 per μm to where all do, is 0.04 eV.", "Up to 11 eV, the mean ε₂, smoothed, has peaks of 1.6 at 4.6 eV, 4.2 at 6.5 eV and 6.3 at 10.0 eV.", "The remaining notes are on the crystal's structure and ground state.", "The magnetic order is undecided, since the lowest states are too close to rank with confidence.", "The gap depends on the order: in r²SCAN and on the same k-points, another state, with opposed spins and no net moment, has a gap that is 0.13 eV wider.", "Without a U, the gap in r²SCAN of a compound with moments on an open d shell can be several times too narrow."]}, "run_times": {"this_property": ["Our DFT code, HSE06 single point with band energies (18 atoms, 36 k-points, bands at 7 k-points, spin-polarised): 5.7 min on 16 vCPUs (AMD EPYC).", "Our DFT code, r²SCAN single point with independent-particle optics, 2 runs (18 atoms, 144 k-points, spin-polarised): 83 s (1 k-point for the optics, 57 empty bands) and 15 min (86 empty bands) on 4 vCPUs (AMD EPYC).", "Together these used 2.6 vCPU-hours."]}}